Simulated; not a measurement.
{"property": "binding of a point defect to a dislocation", "host": "GaAs", "host_structure": "zinc-blende", "dislocation": "Frank partial of vacancy type", "burgers_vector": "1/3⟨111⟩, 3.27 Å long", "line": "⟨110⟩", "fault_plane": "{111}", "core": "Ga core", "form": "a bonding that the learned potential proposed, split or spread over 8 Å", "defect": "Sb in place of As", "series": ["Substitutes for As, and its vacancy, at the Frank partial of vacancy type (Ga core) in GaAs, by defect", "Sb in place of As at the dislocations of GaAs, by dislocation"], "definition": "The defect's energy in the perfect crystal less that at its best place found at the core, each over the same cell without it, so that a positive value means attraction. The defect is defined by the atoms added and removed, and may take any shape. The main value has the Fermi level at the middle of each method's own gap, and on each side the charge that HSE06 makes stable there, among those found. The cores' own bands keep their filling.", "cell": "A periodic cell of 616 atoms, 16.0 Å long along the line, has two straight dislocations of opposite sign, joined by a ribbon of intrinsic stacking fault. Each lies 18 Å from the nearest other, and the cell was strained to cancel its mean stress, except along the line. The two cores are chemically unlike, and can carry opposite charges, which shifts each one's electrostatic potential. One dislocation takes the defect.", "method": "Plane-wave PAW DFT in our DFT code, at 0 K, with no vibrations or spin–orbit coupling. Every run has a cutoff of 330 eV (the middle of its fade, and below the program's default for many elements), with our DFT code's larger frozen core for As, and Gaussian smearing of 0.01 eV. r²SCAN relaxed the structures, at its own lattice. The values in HSE06 and a dielectric-dependent r²SCAN hybrid (8.6% exact exchange, which is 1/ε∞ in r²SCAN) are single points on those. Each supercell's energy follows our DFT code's search for lower electronic states, magnetic ones included. The reference is a perfect supercell of 576 atoms with the same length along the line. Forces are under 0.02 eV/Å, at the k-point (¼, ¼, ¼). Charged cells have Kumagai and Oba's correction, with r²SCAN's static permittivity (a mean of 13.7), and the two cells are aligned by the potential at the atoms farthest from the cores. A charge counts only where our own test finds its carriers bound to the defect, and not spread through the cell or along a core. A carrier that only a hybrid's own relaxation would trap is missed.", "search": "At the core the learned potential PET-MAD made 61 relaxations, from unlike sites and from random leaps. At each charge of the main search another learned potential relaxed 41 starts. DFT relaxed 13 structures: the lowest of those and some sites picked for their strain or bonding, and at other charges its own lowest and some with a bond opened. The perfect crystal was searched likewise, with 3 in DFT.", "known_errors": "This kind of calculation missed its small check against measurements. In Si, r²SCAN binds neutral O 44% and neutral B 90% more strongly than measured, and neutral Au 53% more weakly, though measurements average over sites. A weaker check of sites, mostly against images of nitride alloys, passed with 9 of 10: in eight cases in GaN, AlN and diamond (four from one experiment) r²SCAN puts the solute on the observed side of the core, as its size alone would, and in GaN it picks the dislocation that gathers more Al, but not the one that gathers more Mg. Binding energies in other hosts, and the charge levels, are unchecked. In 15 repeats, a cell with 1.8 times the atoms changed r²SCAN's binding by 0.025 eV (3%) on average, and by up to 0.08 eV (20%) for a charged dopant in GaAs. In 5, a longer line changed it by 0.016 eV (1%) on average. In 29 random cases, two searches from different seeds, one twice as wide and neither with exchanges of atoms, gave main values within 0.05 eV in 25. For a vacancy and an interstitial in SiC they differed by 0.6 and 0.7 eV (19 and 66%). In 6 cases the energy at some charge differed by over 0.1 eV, so the other charges and the levels are less sure. On 67 bindings in 14 semiconductors, r²SCAN in VASP differed by 0.024 eV (2%) on average, and at most by 0.18 eV (43%), for Cu in InP. That leaves out five in which VASP ended in another spin state, and those in which it gave no value. In 58 tests of r²SCAN, PBEsol and RPBE on small cells, these settings gave forces within 0.5% of those at 600 eV with the default cores.", "charge": {"at_the_core": 0, "in_the_perfect_crystal": 0}, "binding_energy_eV": {"r²SCAN": 0.52, "HSE06": 0.51, "dielectric-dependent r²SCAN hybrid": 0.53}, "agreement": "All find attraction. They span 0.02 eV, or 4% of their mean size.", "by_charge": {"+2": {"r²SCAN at the core": "leaves holes in a band", "r²SCAN in the perfect crystal": "leaves holes in a band"}, "0": {"r²SCAN at the core": "4 Ga at 2.66–2.74 Å, 0.0 μB", "r²SCAN in the perfect crystal": "4 Ga at 2.59 Å, 0.0 μB", "binding_eV": {"r²SCAN": 0.52, "HSE06": 0.51}}, "−2": {"r²SCAN at the core": "leaves electrons in a band", "r²SCAN in the perfect crystal": "leaves electrons in a band"}}, "charge_levels": {"about": "Transitions between the charges that count, in eV above the perfect crystal's valence edge, so with no shallow, hydrogen-like ones. HSE06 has only the charges that r²SCAN makes stable, or nearly so, in or near its gap, at the core or in the crystal. The core's are given only within the window in which the clean core stays neutral, as judged by the clean array's bands and by opening a bond to trap two carriers.", "r²SCAN": {"crystal's_gap": 0.96, "in_the_perfect_crystal": "none found", "window": [0.09, 0.85], "at_the_core": "none found", "binding_eV_with_the_Fermi_level_at_the_window's_ends": [0.52, 0.52]}, "HSE06": {"crystal's_gap": 1.36, "in_the_perfect_crystal": "none found", "window": [0.1, 1.22], "at_the_core": "none found", "binding_eV_with_the_Fermi_level_at_the_window's_ends": [0.51, 0.51]}}, "by_place": {"about": "r²SCAN's binding at each unlike place that it relaxed, with the charge 0 there and in the perfect crystal.", "columns": ["x from the core's middle (Å)", "y", "the clean site's volume (% over the crystal's)", "nearest atoms", "binding (eV)"], "rows": [[5.3, 1.1, 14.7, "4 Ga at 2.66–2.74 Å", 0.52], [5.3, 1.1, 12.3, "4 Ga at 2.64–2.73 Å", 0.43], [-1.0, -0.5, -3.0, "5 Ga at 2.60–2.81 Å", 0.19], [-1.0, -0.5, -7.1, "5 Ga at 2.60–2.81 Å", 0.18], [14.7, -5.6, 0.1, "4 Ga at 2.59 Å", 0.01, "between the dislocations"]]}, "structures_in_r²SCAN": {"about": "Of the main states. Atoms are given in Å from the guest, with z along the line, and at the core y normal to {111}. The crystal's nearest neighbours are 2.45 Å apart. A Löwdin charge depends on its basis, and suits only a comparison of the two places.", "clean_core": {"period_ang": 8.02, "in_8.02_ang_of_line": {"rings_of_3_4_5_or_7_atoms": {"4": 2, "5": 7, "7": 6}, "atoms_without_their_four_usual_neighbours": {"As bonded to 5 Ga": 2, "Ga bonded to 3 As and 1 Ga": 6}}, "shortest_and_longest_bonds_ang": {"Ga–As": [2.38, 2.72], "Ga–Ga": [2.4, 2.47]}, "least_and_greatest_bond_angle_deg": [75, 157]}, "at_the_core": {"ang_from_the_core's_middle": 5.4, "side": "away from the extra half-plane (stretched)", "clean_site's_Voronoi_volume_percent_over_the_crystal's": 14.7, "clean_site's_neighbours": {"Ga": 4}, "electron's_potential_energy_at_the_clean_site_over_the_far_atoms'_eV": -0.18, "nearest_atoms": "4 Ga at 2.66–2.74 Å", "ang_off_its_site": 0.05, "host_atoms_that_moved_over_0.3_bonds": 0, "Lowdin_charge_e": 0.19, "moment_added_to_the_cell_muB": 0.0, "atoms": ["Sb 0.00 0.00 0.00", "Ga 1.39 0.88 -2.09", "Ga 1.39 0.88 2.09", "Ga -2.29 1.40 -0.01", "Ga 0.01 -2.74 0.01", "As 0.10 0.00 4.04", "As 0.10 0.00 -4.04", "As -3.54 0.85 2.02", "As -3.54 0.85 -2.04", "As 1.26 -3.44 -2.00", "As 1.26 -3.44 2.02", "As 3.71 -0.02 -2.01", "As 3.71 -0.02 2.03", "As 1.60 3.40 2.01", "As 1.60 3.40 -2.04", "As -1.90 3.85 -0.02", "Ga 0.51 4.35 -0.02"]}, "in_the_perfect_crystal": {"nearest_atoms": "4 Ga at 2.59 Å", "ang_off_its_site": 0.0, "host_atoms_that_moved_over_0.3_bonds": 0, "Lowdin_charge_e": 0.22, "moment_added_to_the_cell_muB": 0.0, "relaxation_volume_from_the_cell's_pressure_ang3": 11.3, "atoms": ["Sb 0.00 0.00 0.00", "Ga -1.22 0.86 -2.11", "Ga -1.22 0.86 2.11", "Ga 0.00 -2.59 0.00", "Ga 2.44 0.86 0.00", "As 0.00 0.00 -4.04", "As 0.00 0.00 4.04", "As 3.51 0.00 -2.02", "As 1.17 -3.31 -2.02", "As 3.51 0.00 2.02", "As 1.17 -3.31 2.02", "As 2.34 3.31 0.00", "As -2.34 -3.31 0.00", "As -3.51 0.00 -2.02", "As -1.17 3.31 -2.02", "As -1.17 3.31 2.03", "As -3.51 0.00 2.03"]}}, "run_times": ["r²SCAN relaxation of the host alone in the dipole's cell, with a search for lower electronic states, in our DFT code (616 atoms): 56 s on one H200.", "a search of a defect's sites and shapes, with the learned potential PET-MAD, 2 runs (576 to 616 atoms): 132 to 195 s each on 16 vCPUs (AMD EPYC).", "r²SCAN relaxation of the defect in the dipole's cell, with a search for lower electronic states, in our DFT code, 13 runs (616 atoms): 55 to 134 s each on one H100.", "relaxations with a learned potential, and not DFT, 6 runs (576 to 616 atoms): 4 to 9 s each on one shared H100.", "HSE06 single point of the defect in the dipole's cell, with a search for lower electronic states, in our DFT code (616 atoms): 121 s on one H100.", "HSE06 single point of the host alone in the dipole's cell, with a search for lower electronic states, in our DFT code (616 atoms): 108 s on one H200.", "r²SCAN relaxation of carriers that the clean core traps, in the dipole's cell, with a search for lower electronic states, in our DFT code, 2 runs (616 atoms): 59 to 102 s each on one H200.", "HSE06 single point of carriers that the clean core traps, in the dipole's cell, with a search for lower electronic states, in our DFT code (616 atoms): 102 s on one H200.", "dielectric-dependent r²SCAN hybrid single point of the defect in the dipole's cell, with a search for lower electronic states, in our DFT code (616 atoms): 155 s on one H100.", "dielectric-dependent r²SCAN hybrid single point of the host alone in the dipole's cell, with a search for lower electronic states, in our DFT code (616 atoms): 134 s on one H200.", "r²SCAN relaxation of the host alone in the perfect supercell, with a search for lower electronic states, in our DFT code (576 atoms): 41 s on one H100.", "r²SCAN relaxation of the defect in the perfect supercell, with a search for lower electronic states, in our DFT code, 3 runs (576 atoms): 44 to 60 s each on one H100.", "HSE06 single point of the defect in the perfect supercell, with a search for lower electronic states, in our DFT code (576 atoms): 100 s on one H100.", "HSE06 single point of the host alone in the perfect supercell, with a search for lower electronic states, in our DFT code (576 atoms): 87 s on one H200.", "dielectric-dependent r²SCAN hybrid single point of the defect in the perfect supercell, with a search for lower electronic states, in our DFT code (576 atoms): 124 s on one H100.", "dielectric-dependent r²SCAN hybrid single point of the host alone in the perfect supercell, with a search for lower electronic states, in our DFT code (576 atoms): 114 s on one H200."]}